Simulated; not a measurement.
{"formula": "Ca2YAg3", "space_group": "P4/mmm", "property": "Bader charges", "method": {"name": "r²SCAN, with Bader's analysis of the density", "program": "our DFT code", "known_error": "In our tests on over 100 crystals, our DFT code's and VASP's mean charges of an element differed by 0.01 e in the median, and by about 0.3 e at most, in perchlorates, where our DFT code's match a calculation with all the electrons."}, "notes": ["Sites are numbered by element in the order of the structure's list, and are given only where an element's atoms differ by 0.05 e or more.", "A Bader charge is not an oxidation state: in a salt it's usually smaller, and in an alloy it also counts how the atoms share the space.", "Our own script averages the atoms' charges, and gives any maximum of the density on a bond between two like atoms of a non-metal or metalloid to those atoms.", "Electrons between the atoms, as in an electride, count as an atom's unless the density has a maximum there."], "structure": {"cell": {"a": 3.666, "c": 11.009}, "sites": [["Ca", "2g", 0, 0, 0.3308], ["Y", "1a", 0, 0, 0], ["Ag", "1d", 0.5, 0.5, 0.5], ["Ag", "2h", 0.5, 0.5, 0.1524]], "relaxed_in": "r²SCAN", "starting_structure": "a calculated one from the Alexandria database"}, "values": {"mean_charges_e": {"Ca": 1.34, "Y": 1.6, "Ag": -1.42}, "charges_of_unlike_sites_e": {"Ag1": -1.34, "Ag2": -1.46}, "mean_basin_volumes_Å3": {"Ca": 15.2, "Y": 17.0, "Ag": 33.5}}, "ground_state": {"method": "r²SCAN", "program": "our DFT code", "energy_above_hull_meV_per_atom": 21, "magnetic_order": "none"}, "run_times": {"this_property": ["Our DFT code, r²SCAN single point with Bader charges (6 atoms, 588 k-points): 24 s on 4 vCPUs (Intel Xeon)."]}}